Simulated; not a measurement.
{"formula": "FeRuAlSi", "space_group": "F-43m", "property": "Mössbauer parameters", "of": {"nucleus": "99Ru"}, "method": {"name": "r²SCAN", "program": "dft", "known_error": "In our tests its isomer shifts missed 11 measured ones by 0.06 mm/s on average, of a range of 1.9."}, "notes": ["The parameters are for atoms at rest. Velocities are for the γ ray of 89.4 keV. The coupling is eQVzz, for the excited level's tabulated quadrupole moment Q of +231 mb (Stone, IAEA, INDC(NDS)-0833, 2021).", "The hyperfine field rests on the calculated magnetic order, leaves out its orbital and dipolar parts, which can be as large, and isn't given as a value. In our tests on two oxides, with parallel spins, it was 0.9 and 2.9 times the measured one.", "The isomer shift is against Ru metal, from the density at the nucleus by a straight line that is fitted to the measured shifts of 11 sites. Four of those are complex ions, which we calculated in salts of our own choice. We haven't compared this nucleus's calculated couplings with measured ones.", "The gradients are those of the magnetic state, whose order, uneven filling of the orbitals or slight distortion can give a site a gradient or an asymmetry that the structure's symmetry forbids.", "The remaining notes are on the crystal's structure and ground state.", "r²SCAN puts the magnetic metals Cr, Fe and Co too low in energy beside many of their compounds, so one that has been made can seem unstable, most of all where that element is among its competing phases."], "caution": "The crystal's structure or ground state is in some doubt; see the notes after the results.", "values": {"sites": {"Ru": {"isomer_shift_mm_per_s": -0.28, "quadrupole_coupling_mm_per_s": -0.02, "Vzz_1e21_V_per_m2": -0.31, "asymmetry": 0, "Vzz_axis": "along ⟨111⟩ (along its bonds to Al and Si)", "contact_hyperfine_field_T": null}}}, "structure": {"cell": {"a": 5.736}, "sites": [["Fe", "4a", 0, 0, 0], ["Ru", "4b", 0.5, 0.5, 0.5], ["Al", "4c", 0.25, 0.25, 0.25], ["Si", "4d", 0.75, 0.75, 0.75]], "relaxed_in": "r²SCAN", "starting_structure": "a calculated one from the Alexandria database"}, "ground_state": {"method": "r²SCAN", "program": "dft", "energy_above_hull_meV_per_atom": 99, "magnetic_order": "antiferromagnetic", "kind_of_order_is_decided_in_this_method": false}, "notes_on_the_results": {"notes": ["At Ru the calculation gives a contact hyperfine field of size 0.3 T.", "By Löwdin's projections, Ru's d orbitals hold 7.70 electrons, and dxy + dx²−y² − (dxz + dyz)/2 − dz² is 0.00, with z along the axis of Vzz. These counts move charge from anions to cations, so they compare only between sites with like neighbours, and to about 0.03 electron. A positive imbalance makes Vzz more positive, but uneven p orbitals, which aren't counted, often outweigh it.", "The structure's symmetry would allow no gradient at Ru, but the magnetic order, or a distortion too slight to be shown, breaks that symmetry.", "The remaining notes are on the crystal's structure and ground state.", "The magnetic order is undecided, since the lowest states are too close to rank with confidence. DFT often gives a metal weak moments that the real one lacks, so this one's may not be real."]}, "run_times": {"this_property": ["r²SCAN single point with electric field gradients, 2 runs (8 atoms, spin-polarised): 49 s (2,048 k-points) and 86 s (4,000 k-points) on 16 vCPUs (AMD EPYC).", "r²SCAN single point (8 atoms, 864 k-points, spin-polarised): 54 s on 4 vCPUs (AMD EPYC).", "Together these used 40 vCPU-minutes."]}}